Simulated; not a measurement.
{"series": "Pb adatoms on faces of Pd", "what_changes": "the face", "about": "These values are gathered from the members' own records, and the series may have further members that aren't given here. A pair of members is compared in the methods that have both. The methods disagree on it if two put it in opposite orders, each by more than any stated margin, and it's otherwise too close to tell if one is within that margin. Signs are counted likewise. A percentage is null where the mean size is within the margin. Agreement between methods doesn't show that they're right.", "quantities": [{"quantity": "barrier for hopping, in the easiest direction, in eV", "methods_and_checks": ["Plane-wave PAW in the DFT code. Sites and paths were searched on a learned potential that was corrected to each member's first method, and were converged in every semilocal one, while any hybrid's values are single points. A barrier for hopping is the highest saddle on the lowest route that was found from the adatom's lowest site to a copy of it, less that site's energy. On flat faces, mostly of metals, r²SCAN+rVV10's barriers have a median error of 26% against 87 measurements, which misses our mark of 20%."], "members": [{"member": "Pd(100)", "note": "Its own record lists a doubt.", "PBEsol": 0.696, "r²SCAN+rVV10": 0.692, "RPBE": 0.577}, {"member": "Pd(111)", "note": "Its own record lists a doubt.", "PBEsol": 0.111, "r²SCAN+rVV10": 0.112, "RPBE": 0.098}], "agreement": {"margin": 0.02, "all methods": {"on_each_member's_sign": {"agree": 2, "disagree": 0}, "on_each_pair's_order": {"agree": 1, "disagree": 0}}, "r²SCAN+rVV10 against PBEsol": {"on_each_member's_sign": {"agree": 2, "disagree": 0}, "on_each_pair's_order": {"agree": 1, "disagree": 0}, "mean_difference": -0.0015, "mean_absolute_difference_as_percent_of_the_mean_size": 0.6, "mean_absolute_difference_in_changes_between_members_as_percent_of_their_mean_size": 0.9}, "RPBE against PBEsol": {"on_each_member's_sign": {"agree": 2, "disagree": 0}, "on_each_pair's_order": {"agree": 1, "disagree": 0}, "mean_difference": -0.066, "mean_absolute_difference_as_percent_of_the_mean_size": 16.4, "mean_absolute_difference_in_changes_between_members_as_percent_of_their_mean_size": 18.1}}}, {"quantity": "adsorption energy, in eV", "methods_and_checks": ["Plane-wave PAW in the DFT code. Sites and paths were searched on a learned potential that was corrected to each member's first method, and were converged in every semilocal one, while any hybrid's values are single points. An adsorption energy is from the clean slab and the free atom, and is negative where the atom binds. Against 26 measured adsorption energies of metal atoms, nearly all on metals, r²SCAN+rVV10's median error is 26% (0.53 eV; always guessing the measured median gives 15%), and it binds too strongly in 21. That misses our mark of 10%."], "members": [{"member": "Pd(100)", "note": "Its own record lists a doubt.", "PBEsol": -5.28, "r²SCAN+rVV10": -5.07, "RPBE": -4.179}, {"member": "Pd(111)", "note": "Its own record lists a doubt.", "PBEsol": -4.962, "r²SCAN+rVV10": -4.758, "RPBE": -3.944}], "agreement": {"margin": 0.02, "all methods": {"on_each_member's_sign": {"agree": 2, "disagree": 0}, "on_each_pair's_order": {"agree": 1, "disagree": 0}}, "r²SCAN+rVV10 against PBEsol": {"on_each_member's_sign": {"agree": 2, "disagree": 0}, "on_each_pair's_order": {"agree": 1, "disagree": 0}, "mean_difference": 0.207, "mean_absolute_difference_as_percent_of_the_mean_size": 4.0, "mean_absolute_difference_in_changes_between_members_as_percent_of_their_mean_size": 1.9}, "RPBE against PBEsol": {"on_each_member's_sign": {"agree": 2, "disagree": 0}, "on_each_pair's_order": {"agree": 1, "disagree": 0}, "mean_difference": 1.06, "mean_absolute_difference_as_percent_of_the_mean_size": 20.7, "mean_absolute_difference_in_changes_between_members_as_percent_of_their_mean_size": 26.1}}}]}